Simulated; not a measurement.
{"formula": "NbRh2Cu", "space_group": "P4/mmm", "property": "surface energy and work function", "of": {"face": "(1 1 1)", "termination": "NbRh2Cu, with NbRh2Cu at 2.20 Å beneath it as cut"}, "method": {"name": "r²SCAN on a slab", "program": "dft", "known_error": "In our r²SCAN tests, work functions were 0.2 eV too low on average and up to 0.7 (37 faces of 16 crystals), and five elements' mean surface energies within 21% of measurement; compounds' are untested."}, "notes": ["The surface stress is rough: in our test on one face of a metal, it went from 0.8 to 1.9 N/m with the mesh and the thickness.", "The cut breaks 15.7 Nb–Rh (2.67 Å), 15.7 Rh–Cu (2.67 Å), 7.9 Nb–Cu (2.81 Å) and 7.9 Rh–Rh (2.81 Å) bonds per nm², for the two new faces together.", "The slab is bare and stoichiometric. A learned potential (PET-OMat) chose its cut and starting positions, from which r²SCAN relaxed it. A reconstruction may have been missed, and no other thickness was tried."], "structure": {"cell": {"a": 3.975, "c": 3.552}, "sites": [["Nb", "1a", 0, 0, 0], ["Rh", "2e", 0, 0.5, 0.5], ["Cu", "1c", 0.5, 0.5, 0]], "relaxed_in": "r²SCAN", "starting_structure": "a calculated one from the Alexandria database", "slab": {"atoms": 28, "thickness_A": 15.4, "surface_cell": {"a": 5.33, "b": 5.33, "gamma": 63.6}}}, "values": {"surface_energy_J_per_m2": 2.13, "work_function_eV": 5.01, "tensile_surface_stress_averaged_over_directions_N_per_m": 2.8, "outer_atoms_move_out_from_slab_middle_A": {"Nb": -0.12, "Rh": -0.04, "Cu": 0.03}}, "ground_state": {"method": "r²SCAN", "program": "dft", "energy_above_hull_meV_per_atom": 0, "magnetic_order": "none"}, "run_times": {"this_property": ["The learned potential PET-OMat, first guess at the structure, which DFT may not use (4 atoms): 9 s on 4 vCPUs (Intel Xeon).", "The learned potential PET-OMat, screening and relaxations of candidate slabs, 3 runs (at most 112 atoms): from 20 s (1 face) to 83 s (13 faces) on 16 vCPUs (AMD EPYC), summing to 2.2 min.", "r²SCAN relaxation in a fixed cell, 4 runs (cell with vacuum): from 17 s (16 atoms, 100 k-points, 5 steps) to 30 s (28 atoms, 49 k-points, 4 steps) on 16 vCPUs (AMD EPYC), summing to 84 s.", "r²SCAN single point, 3 runs (cell with vacuum): from 19 s (16 atoms, 224 k-points) to 37 s (28 atoms, 121 k-points) on 16 vCPUs (AMD EPYC), summing to 86 s.", "r²SCAN single point, 5 runs: from 18 s (4 atoms, 3,724 k-points) to 64 s (16 atoms, 196 k-points, cell with vacuum) on 4 vCPUs (Intel Xeon), summing to 3.0 min.", "Together these used 94 vCPU-minutes.", "These runs were for 4 cuts of its faces together."]}}